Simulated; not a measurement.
{"formula": "TiO2", "space_group": "P4_2/mnm", "property": "self-trapping of a carrier as a small polaron", "of": {"carrier": "hole"}, "method": {"name": "r²SCAN supercell at one k-point, searched from several distortions in PBEsol, with the carrier's self-interaction avoided by taking its energy from an orbital of the distorted, neutral cell and its forces from a run with a twentieth of it, and corrected for the cell's size", "program": "VASP 6.6.1, with our DFT code for the permittivities, and pydefect 0.10.1 for the correction", "known_error": "In 34 cases in oxides and halides, of which only three were free holes, it agreed with measurement on whether a carrier traps itself."}, "notes": ["A starting distortion around a single atom was calculated for O, and for no other element.", "The remaining notes are on the crystal's structure and ground state.", "A real form can lie above another if it is made at high pressure or temperature. DFT can also misrank two forms, as r²SCAN puts rutile above anatase, and hcp Co above bcc.", "The gap in r²SCAN is typically 20 to 30% too narrow, by our tests."], "caution": "Some of these results are doubtful; see the notes after them.", "structure": {"cell": {"a": 4.597, "c": 2.954}, "sites": [["Ti", "2a", 0, 0, 0], ["O", "4f", 0.3046, 0.3046, 0]], "relaxed_in": "r²SCAN", "starting_structure": "a measured one from the Crystallography Open Database"}, "values": {"trapping_energy_eV": 0.0}, "ground_state": {"method": "r²SCAN", "program": "our DFT code", "energy_above_hull_meV_per_atom": 14, "magnetic_order": "none"}, "notes_on_the_results": {"notes": ["The supercell has 78 atoms, and its images lie 9.7 Å apart. In that cell, at one mean-value k-point, away from Γ, VASP relaxed three starting distortions with PBEsol, and then with r²SCAN the lowest that stayed localised and the likeliest that didn't. In r²SCAN, at that k-point, the undistorted cell's highest filled orbital is 97% on O, counting only what lies within spheres about the atoms.", "No self-trapped hole was found. Held on a single O (one with 3 Ti neighbours), it costs 0.02 eV more than a free hole at the valence-band top, and is on the verge of spreading out. So the trapping energy is given as 0, though that cost is within this method's error. A large polaron, wider than the cell, isn't ruled out.", "The remaining notes are on the crystal's structure and ground state.", "The crystal lies 14 meV per atom above another structure of this formula, a measured one (COD 7206075) in space group I4_1/amd."]}, "run_times": {"this_property": ["Our DFT code, r²SCAN single point (6 atoms, 144 k-points): 5 s on 4 vCPUs (AMD EPYC).", "Our DFT code, r²SCAN DFPT Γ-point phonons, permittivity and Born charges with their ground state (6 atoms, 216 k-points, 216-point k-mesh for the density and further k-points of its own for the field's response): 23 s on 4 vCPUs (AMD EPYC).", "Our DFT code, r²SCAN DFPT Γ-point phonons with their ground state (6 atoms, 882 k-points): 14 s on 16 vCPUs (AMD EPYC).", "pydefect, finite-size charge corrections, 5 runs: 2 to 4 s each on 4 vCPUs (Intel Xeon), summing to 15 s."]}}